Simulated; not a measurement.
{"formula": "C8H7BrN2", "space_group": "P2_1/c", "property": "effective masses", "method": {"name": "r²SCAN+rVV10 without spin–orbit coupling or phonons, as the bare bands' conductivity masses, averaged over each edge's carriers at 300 K", "program": "The DFT code and BoltzTraP2 26.3.1"}, "notes": ["A carrier's mass is the harmonic mean over directions.", "The distance to the next band is the least at one k-point, among the states within 0.1 eV of the edge.", "A density-of-states mass gives the effective density of states at 300 K, and can lie under the conductivity mass where a band isn't parabolic.", "Coordinates of k are in the reciprocal axes of the conventional cell.", "The remaining notes are on the crystal's structure and ground state.", "In a crystal of molecules, the gap in r²SCAN+rVV10 was typically 35 to 45% narrower than by G₀W₀ in our tests."], "structure": {"cell": {"a": 3.863, "b": 17.733, "c": 11.13, "beta": 90.51}, "sites": [["C", "4e", 0.0602, 0.1524, 0.048], ["C", "4e", 0.0782, 0.6492, 0.6998], ["C", "4e", 0.0922, 0.0914, 0.8559], ["C", "4e", 0.1147, 0.7126, 0.5069], ["C", "4e", 0.1633, 0.0918, 0.9804], ["C", "4e", 0.3537, 0.7266, 0.1619], ["C", "4e", 0.3879, 0.6863, 0.0567], ["C", "4e", 0.4457, 0.1116, 0.4603], ["H", "4e", 0.1084, 0.1544, 0.1439], ["H", "4e", 0.1363, 0.6535, 0.795], ["H", "4e", 0.2573, 0.1146, 0.5326], ["H", "4e", 0.2975, 0.045, 0.0223], ["H", "4e", 0.3123, 0.0929, 0.3788], ["H", "4e", 0.3624, 0.569, 0.0141], ["H", "4e", 0.4355, 0.7169, 0.2534], ["N", "4e", 0.1802, 0.7085, 0.6307], ["N", "4e", 0.2413, 0.7237, 0.9619], ["Br", "4e", 0.2401, 0.0092, 0.7607]], "relaxed_in": "r²SCAN+rVV10", "starting_structure": "a measured one from the Crystallography Open Database"}, "values": {"electron_mass_mₑ": 4.9, "electron_masses_by_direction_mₑ": {"along b": 3.8, "at 32° from [10−1]": 4.0, "at 20° from [101]": 9.9}, "electron_density_of_states_mass_mₑ": 4.6, "effective_density_of_conduction_states_at_300_K_per_cm3": 2.5e+20, "conduction_bottom_at": "zone-boundary point k = (0.5, 0, 0)", "distance_to_the_next_conduction_band_eV": 0.0, "hole_mass_mₑ": 17, "hole_masses_by_direction_mₑ": {"along b": 11, "at 35° from a": 20, "at 16° from [101]": 32}, "hole_density_of_states_mass_mₑ": 11, "effective_density_of_valence_states_at_300_K_per_cm3": 9.1e+20, "valence_top_at": "zone-boundary point k = (0.5, 0, 0)", "distance_to_the_next_valence_band_eV": 0.0}, "ground_state": {"method": "r²SCAN+rVV10", "program": "dft", "energy_above_hull_meV_per_atom": 285, "magnetic_order": "none"}, "notes_on_the_results": {"on_the_method": {"known_error": "We have no test on crystals of molecules or on bands as narrow as its electrons' and holes', whose masses depend strongly on the functional, and whose real carriers often hop as small polarons."}}, "run_times": {"this_property": ["r²SCAN+rVV10 single point with band energies, 7 runs (72 atoms, 12 k-points): from 15 s (bands at 2 k-points) to 2.1 min (bands at 320 k-points) on 16 vCPUs (Intel Xeon), summing to 8.7 min.", "BoltzTraP2, band interpolation and Boltzmann transport (72 atoms, 8 bands, 398 irreducible k-points): 6 s on 4 vCPUs (AMD EPYC).", "Together these used 2.3 vCPU-hours."]}}